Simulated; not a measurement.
{"title": "A matched pair for the selective deposition of Mo: MoCl₅, with aniline as the inhibitor, on Mo(110) and on fluorinated Si₃N₄", "precursor": "MoCl₅ [molybdenum pentachloride]", "inhibitor": "aniline", "co-reactant": "H₂ [hydrogen]", "series": ["Selective deposition: MoCl₅ [molybdenum pentachloride], after aniline, on two surfaces. The first is bare Mo(110), and the second is each member in turn"], "method": "Plane-wave PAW DFT, on periodic slabs. Learned potentials quenched any glass and proposed the poses and paths, and r²SCAN+rVV10 refined the lowest, so it gives the structures, bond lengths and charges. The other functionals' energies are single points on those structures, with hybrids only where the slab has a gap. A lower pose or path may exist, and only a few sorts of first reaction were searched. On a layer those were up to three sorts at what is left of the surface, and one attack on the inhibitor.", "known_errors": "Such calculations failed our test of whether they predict a measured selectivity. A kinetic rule, which we fixed beforehand, turned their energies into a call of growth on one surface, on the other, or with no selectivity. It was right for 22 of 50 published cases (44%), where always saying “no selectivity” is right for 25. Of the 25 selective cases it got 6 and had 3 backwards, and it called 9 of the other 25 selective. Where all the functionals agreed it was right for 19 of 38. On 24 further cases it got 11, as does that same guess. This tests the slabs, the energies and that rule together, and says nothing of any one energy's accuracy. The simpler comparisons of rates that are given here weren't tested themselves, and neither they nor the methods' agreement should be read as a forecast of whether or where a film grows. Each surface is one small, ideal patch, which is taken to stay as it is. A rate is that of the most reactive site that was found, however scarce, so a face with few such sites can seem as reactive as one with many. Steps, grain boundaries, dirt, later reactions, the precursor's decomposition in the gas and the growth of nuclei are left out, so a ratio of first steps' rates isn't a film's selectivity. This method's transition states missed our check against measurements: r²SCAN+rVV10 put 18 of 19, mostly of small molecules on silicon and metals, lower against the gas than experiments do, and was off by 0.38 eV on average (76% of their mean size, or 3.7 decades in a rate at 250 °C), and rev-vdW-DF2 by 0.30 eV (59%). A second check judged r²SCAN+rVV10's mean errors by pass marks that we fixed beforehand. Its measurements are mostly of small molecules, and its desorptions mostly of weakly bound ones, near 200 K. The 55 free-energy barriers to desorption from metals were 22% off, mostly too high, which passes, but is no better than guessing one value for all (rev-vdW-DF2 was 30% off, mostly too low, and misses). Without Au and Ag r²SCAN+rVV10's error is 32%, which would miss. The 31 on bare oxides and graphite were 18% off, which passes (rev-vdW-DF2 was 29% off, and misses). The 20 prefactors of desorption were 1.5 decades off, mostly too high, which only just passes, but is no better than guessing one value for all. The 16 free-energy barriers to a first reaction on metals were 26% off, mostly too low, which misses (rev-vdW-DF2 was 26% off, mostly too low, and misses). The 14 free-energy barriers to a layer's decomposition on metals were 51% off, mostly too high, which misses, and is no better than guessing one value for all (rev-vdW-DF2 was 50% off, and misses). The worst was four times too high, in a perfect layer that left its fragments no free site, and 3 more layers gave no value. The 10 chances that a precursor reacts at a collision were 4.2 decades off, too high in 8, which misses, and is no better than guessing one value for all (rev-vdW-DF2 was 4.0 decades off, too high in 8, and misses). About half of those references are our estimates from the dose that saturates a face, whereas the calculation is for its best site. The 12 chances that H₂ or CH₄ reacts at a collision with a metal were 1.6 decades off, too high in 12, which passes (rev-vdW-DF2 was 1.0 decades off, too high in 10, and passes). The 43 full layers' densities were 27% off, which misses. On metals the outcome was right for 42 of 43 molecules that react on heating, and 18 of 27 that leave whole, which misses. Another 5 of its slowest cases hadn't ended. No rate was checked for a precursor of Mo, Ru or Hf, on a native oxide, or for any precursor on a layer. The fluorinated Si₃N₄ slab isn't in its lowest form. The values here count from the slab as it was prepared, unless they say otherwise.", "definitions": "Energies are electronic ones, in eV, with no zero-point term. A binding energy, a top and a reaction energy count from the surface and the molecule apart, and are negative where they lie lower. A reaction's top is its highest saddle, or what stands in for one, and its products may lie higher still. Its barrier is that top above the whole molecule's bound state, as it's given. No barrier was searched between that state and the gas or a path's start, so the desorption barrier is taken as the binding's size. A reaction's values are those of the site where its path was followed, and its product may lie lower at another. A table of the fastest reaction's rates takes each method's own fastest at each temperature. But on a layer each reaction's way in from the gas was followed too, and gives the top where it's the harder step. A layer's loss counts from the intact layer, with any co-reactant apart. It's that of one of the better-held molecules, so a weaker one may go sooner, and the last ones later. A method that has no value for it is given r²SCAN+rVV10's in the fates. Those and the uptakes are a freshly dosed layer's, before any co-reactant. A star marks what is bound to the surface, and ·H a molecule or ligand that has taken up a hydrogen.", "rates": {"about": "Rates are by transition-state theory, from each named method's energies on r²SCAN+rVV10's structures, with a value for each temperature. The spread is the range of the methods' logarithms. rev-vdW-DF2 and optB88-vdW are close kin, so their agreement shows little. Gases are ideal, with their translation, rigid rotation, symmetry number and spin. Calculated vibrations are r²SCAN+rVV10's harmonic ones, of the whole molecule and of the surface's light atoms that it engages. A small imaginary one counts as real, and any under 50 cm⁻¹ is raised to that. Vibrations from the clean face are r²SCAN+rVV10's harmonic ones for the same sort of state without the inhibitor, so they leave out any entropy that crowding takes. Estimated vibrations come from a rule of ours, which turns a gas's rigid motions into soft vibrations and is fitted to calculated ones, so their prefactors are only typical ones. On 919 calculated states, most of them outside that fit, it misses the free energy's thermal part by 12% on average (about 13-fold in a rate at 280 °C), and by far more with bulky ligands, so it's shifted to match a like calculated state where there is one. Every site is taken to cover 0.2 nm², to match the calculated one, to ignore its neighbours and to trap each molecule that strikes it while it's empty. Desorption follows from that by detailed balance. “At once” marks a constant over kT/h, about 10¹³ s⁻¹, where this theory fails and no spread is given. A reaction's rate is how fast an unreacted site is converted for good, if that were its only reaction. A product can fall back until its by-product leaves, or until a further step uses it up, which is assumed to take a second. Only the time that a site spends unreacted is counted, so a rate can exceed that step's. A reaction with no barrier, whose product lies below the bound molecule, is taken straight from the gas, with no wait as that molecule, so its rate is an upper limit. A layer's group that leaves as a molecule counts as lost only once it's in the gas. An H atom that splits off an arriving molecule on a metal is assumed not to return. The rate includes the wait for a molecule, so it can't exceed the collisions, and methods that all reach that limit may still differ on the barrier. Tunnelling, other conformers and a weakly bound molecule's free gliding are left out, so the spread isn't the whole error. These are single steps on an ideal face, and not rates of growth.", "celsius": [250, 400, 550], "pressures_Pa": {"precursor": 10, "inhibitor": 100, "co-reactant": 100}}, "surfaces": {"Mo(110)": {"is": "bare Mo(110)", "work_function_eV": {"r²SCAN+rVV10": 4.74}}, "fluorinated Si₃N₄": {"is": "amorphous Si₃N₄ with 4.3 F and 4.3 NH per nm²", "note": "This is one patch of 1.2 nm² of one glass, whose sites differ from each other and from other patches'. Its top has tetrahedra that share an edge, which may be unusually reactive.", "slab's_band_edges_from_the_vacuum_eV": {"r²SCAN+rVV10": {"highest_filled": -6.24, "lowest_empty": -2.17}, "HSE06-D3(BJ)": {"highest_filled": -6.92, "lowest_empty": -1.94}}}}, "precursor_on_the_clean_surfaces": {"Mo(110)": {"cell": "1.12 nm², 64 atoms before the gas, 3×3 k-points and 510 eV", "doubts": ["Some of these results are doubtful; see the notes after them."], "whole_molecule": {"held_by": "4 bonds between its Mo and the face's Mo and 8 bonds between its Cl and the face's Mo", "shortest_distances_Å": {"its Mo to the face's Mo": 2.58, "its Cl to the face's Mo": 2.41}, "its_most_stretched_bond": "Mo–Cl, by 16%", "bader_charge_of_the_bound_molecule_e": -1.8, "binding_energy_eV": {"r²SCAN+rVV10": -6.78, "rev-vdW-DF2": -6.31, "optB88-vdW": -6.23, "spread": "0.55 eV (8%)"}, "vibrations": "calculated", "desorption": {"log10_prefactor_per_second_at_400_C": 17.4, "log10_rate_constant_per_second": {"r²SCAN+rVV10": [-46.6, -32.3, -23.3], "rev-vdW-DF2": [-42.0, -28.8, -20.4], "optB88-vdW": [-41.3, -28.2, -19.9], "spread": [5.3, 4.1, 3.4]}}}, "fastest_reaction_by_r²SCAN+rVV10_at_400_C": {"equation": "MoCl₅ → MoCl₄* + Cl*", "doubts": ["Some of these results are doubtful; see the notes after them."], "sort": "scission of its Mo–Cl bond", "bader_charge_of_the_gas's_atoms_at_its_end_e": -2.19, "reaction_energy_eV": {"r²SCAN+rVV10": -7.56, "rev-vdW-DF2": -6.98, "optB88-vdW": -6.85, "spread": "0.71 eV (9%)"}, "vibrations": "calculated", "notes_on_the_results": {"doubts": ["No barrier was found on the path to its product, so its rate is an upper limit."]}}, "log10_rate_of_the_fastest_reaction_per_site_per_second": {"r²SCAN+rVV10": [4.1, 4.1, 4.0], "rev-vdW-DF2": [4.1, 4.1, 4.0], "optB88-vdW": [4.1, 4.1, 4.0], "spread": [0.0, 0.0, 0.0]}, "notes_on_the_results": {"doubts": ["The search for poses also met a reacted state (MoCl₅ → MoCl₃* + Cl* + Cl*) at about -7.7 eV in r²SCAN+rVV10, below the bound molecule and every product on the surface that is given. No path to it is given, so the molecule may be held more firmly than these values and rates suggest."]}}, "fluorinated Si₃N₄": {"cell": "1.16 nm², 95 atoms before the gas, 1×1 k-points and 570 eV", "whole_molecule": {"held_by": "1 bond between its Mo and the face's N and 2 hydrogen bonds between its Cl and the face's H", "shortest_distances_Å": {"its Mo to the face's N": 2.3, "its Cl to the face's H": 2.37}, "its_most_stretched_bond": "Mo–Cl, by 5%", "bader_charge_of_the_bound_molecule_e": -0.15, "binding_energy_eV": {"r²SCAN+rVV10": -0.99, "rev-vdW-DF2": -0.82, "optB88-vdW": -1.02, "HSE06-D3(BJ)": -1.16, "spread": "0.34 eV (34%)"}, "vibrations": "calculated", "desorption": {"log10_prefactor_per_second_at_400_C": 17.4, "log10_rate_constant_per_second": {"r²SCAN+rVV10": [9.2, 11.1, 12.2], "rev-vdW-DF2": [10.8, 12.3, 13.2], "optB88-vdW": [8.9, 10.8, 12.0], "HSE06-D3(BJ)": [7.5, 9.7, 11.1], "spread": [3.3, 2.6, 2.1]}}}, "fastest_reaction_by_r²SCAN+rVV10_at_400_C": {"equation": "N–H* + MoCl₅ → N–MoCl₄* + HCl", "sort": "exchange of its Cl with the face's N–H", "lengths_at_its_top_Å": {"N–H, parting": 1.45, "H–Cl, forming": 1.45, "Mo–N, forming": 2.02}, "barrier_eV": {"r²SCAN+rVV10": 0.93, "rev-vdW-DF2": 0.88, "optB88-vdW": 0.91, "HSE06-D3(BJ)": 0.91, "spread": "0.05 eV (5%)"}, "top_eV": {"r²SCAN+rVV10": -0.06, "rev-vdW-DF2": 0.05, "optB88-vdW": -0.12, "HSE06-D3(BJ)": -0.25, "spread": "0.30 eV"}, "reaction_energy_with_the_by_product_in_the_gas_eV": {"r²SCAN+rVV10": -0.43, "rev-vdW-DF2": -0.35, "optB88-vdW": -0.49, "HSE06-D3(BJ)": -0.73, "spread": "0.38 eV (88%)"}, "desorption_barrier_of_the_by_product_eV": {"r²SCAN+rVV10": 0.42, "rev-vdW-DF2": 0.39, "optB88-vdW": 0.45, "HSE06-D3(BJ)": 0.44, "spread": "0.06 eV (14%)"}, "vibrations": "calculated", "log10_prefactor_per_second_at_400_C": 13.1}, "log10_rate_of_the_fastest_reaction_per_site_per_second": {"r²SCAN+rVV10": [0.5, 0.3, 0.2], "rev-vdW-DF2": [-0.6, -0.6, -0.5], "optB88-vdW": [1.0, 0.7, 0.5], "HSE06-D3(BJ)": [2.3, 1.7, 1.3], "spread": [2.9, 2.3, 1.8]}, "other_reactions": [{"equation": "MoCl₅ → MoCl₄* + Cl*, opening one of the face's Si–N bonds", "r²SCAN+rVV10": {"reaction_energy_eV": -0.86}, "notes_on_the_results": {"doubts": ["At 400 °C its product mostly falls back."]}}, {"equation": "F* + MoCl₅ → Cl* + MoFCl₄", "doubts": ["Some of these results are doubtful; see the notes after them."], "r²SCAN+rVV10": {"top_eV": 0.54, "reaction_energy_with_the_by_product_in_the_gas_eV": 0.48}, "notes_on_the_results": {"doubts": ["Another proposed path, which might be lower, came to nothing in DFT."]}}]}}, "inhibitor_on_the_clean_surfaces": {"Mo(110)": {"cell": "1.12 nm², 64 atoms before the gas, 3×3 k-points and 510 eV", "whole_molecule": {"held_by": "10 bonds between its C and the face's Mo and 1 bond between its N and the face's Mo", "shortest_distances_Å": {"its C to the face's Mo": 2.2, "its N to the face's Mo": 2.3}, "its_most_stretched_bond": "C–C, by 5%", "bader_charge_of_the_bound_molecule_e": -0.97, "binding_energy_eV": {"r²SCAN+rVV10": -3.47, "rev-vdW-DF2": -3.16, "optB88-vdW": -2.94, "spread": "0.53 eV (15%)"}, "vibrations": "calculated", "desorption": {"log10_prefactor_per_second_at_400_C": 18.8, "log10_rate_constant_per_second": {"r²SCAN+rVV10": [-14.3, -6.9, -2.2], "rev-vdW-DF2": [-11.3, -4.6, -0.3], "optB88-vdW": [-9.2, -2.9, 1.0], "spread": [5.1, 4.0, 3.2]}}}, "fastest_reaction_by_r²SCAN+rVV10_at_400_C": {"equation": "aniline → NHPh* + H*, by N–H scission", "doubts": ["Some of these results are doubtful; see the notes after them."], "sort": "scission of its N–H bond", "lengths_at_its_top_Å": {"N–H, parting": 1.4}, "bader_charge_of_the_gas's_atoms_at_its_end_e": -1.69, "barrier_eV": {"r²SCAN+rVV10": 0.92, "rev-vdW-DF2": 0.9, "optB88-vdW": 0.92, "spread": "0.02 eV (2%)"}, "top_eV": {"r²SCAN+rVV10": -2.55, "rev-vdW-DF2": -2.26, "optB88-vdW": -2.02, "spread": "0.53 eV (21%)"}, "vibrations": "calculated", "log10_prefactor_per_second_at_400_C": 13.5, "notes_on_the_results": {"doubts": ["By r²SCAN+rVV10 at 400 °C its H could return within a second, so its rate holds only if that H is carried off.", "Its reaction energy is that of a lower form of the product, to which no way was calculated."]}}, "log10_rate_of_the_fastest_reaction_per_site_per_second": {"r²SCAN+rVV10": [5.3, 5.3, 5.3], "rev-vdW-DF2": [5.3, 5.3, 5.3], "optB88-vdW": [5.3, 5.3, 5.3], "spread": [0.0, 0.0, 0.0]}, "other_reactions": [{"equation": "aniline → C₆H₆N* + H*, by C–H scission"}]}, "fluorinated Si₃N₄": {"cell": "1.16 nm², 95 atoms before the gas, 1×1 k-points and 570 eV", "whole_molecule": {"held_by": "1 bond between its N and the face's Si and 1 hydrogen bond between its H and the face's N", "shortest_distances_Å": {"its N to the face's Si": 2.12, "its H to the face's N": 2.03}, "its_most_stretched_bond": "N–C, by 3%", "bader_charge_of_the_bound_molecule_e": 0.05, "binding_energy_eV": {"r²SCAN+rVV10": -0.92, "rev-vdW-DF2": -0.84, "optB88-vdW": -0.98, "HSE06-D3(BJ)": -1.01, "ωB97M-V": -0.98, "spread": "0.17 eV (18%)"}, "vibrations": "calculated", "desorption": {"log10_prefactor_per_second_at_400_C": 18.2, "log10_rate_constant_per_second": {"r²SCAN+rVV10": [10.8, 12.5, "at once"], "rev-vdW-DF2": [11.6, 13.1, "at once"], "optB88-vdW": [10.2, 12.0, 13.1], "HSE06-D3(BJ)": [9.9, 11.8, 12.9], "ωB97M-V": [10.2, 12.0, 13.1], "spread": [1.7, 1.3, null]}}}, "fastest_reaction_by_r²SCAN+rVV10_at_400_C": {"equation": "aniline → NHPh* + H*, by N–H scission, opening one of the face's Si–N bonds", "doubts": ["Some of these results are doubtful; see the notes after them."], "sort": "scission of its N–H bond", "lengths_at_its_top_Å": {"N–H, parting": 1.02, "N–Si, parting": 2.44, "H–N, forming": 2.11, "N–Si, forming": 1.94}, "bader_charge_of_the_gas's_atoms_at_its_end_e": -0.34, "barrier_eV": {"r²SCAN+rVV10": 1.13, "rev-vdW-DF2": 1.06, "optB88-vdW": 1.12, "HSE06-D3(BJ)": 1.16, "ωB97M-V": 1.17, "spread": "0.11 eV (10%)"}, "top_eV": {"r²SCAN+rVV10": 0.21, "rev-vdW-DF2": 0.22, "optB88-vdW": 0.13, "HSE06-D3(BJ)": 0.15, "ωB97M-V": 0.19, "spread": "0.09 eV (43%)"}, "vibrations": "calculated", "log10_prefactor_per_second_at_400_C": 12.8, "notes_on_the_results": {"doubts": ["By r²SCAN+rVV10 at 400 °C its product mostly falls back, so its rate rests on the assumed further step, and would be higher if that is quicker."]}}, "log10_rate_of_the_fastest_reaction_per_site_per_second": {"r²SCAN+rVV10": [-3.3, -4.2, -5.0], "rev-vdW-DF2": [-3.6, -5.3, -4.8], "optB88-vdW": [-2.6, -4.0, -3.9], "HSE06-D3(BJ)": [-2.7, -3.7, -4.7], "ωB97M-V": [-3.1, -3.8, -4.3], "spread": [1.0, 1.6, 1.1]}, "other_reactions": [{"equation": "F* + aniline → NHPh* + HF", "r²SCAN+rVV10": {"reaction_energy_with_the_by_product_in_the_gas_eV": 0.81}}]}}, "inhibitor_layers": {"Mo(110)": {"form": "a layer of C₆H₆N from aniline, held by N–Mo and C–Mo bonds (aniline → C₆H₆N* + ½ H₂)", "molecules_in_the_cell": 4, "molecules_per_nm2": 2.6, "height_Å": 2.8, "bonds_to_the_face": {"N–Mo": {"for_each_molecule": 2.2, "mean_Å": 2.29}, "C–Mo": {"for_each_molecule": 9.5, "mean_Å": 2.43}}, "share_of_the_face_hidden_from_above": 0.93, "widest_opening_from_above_Å": 1.1, "widest_opening_with_one_missing_Å": 4.7, "energy_of_adding_the_first_eV": {"r²SCAN+rVV10": -3.3, "rev-vdW-DF2": -3.06, "optB88-vdW": -2.84, "spread": "0.46 eV (14%)"}, "loss_by_H₂": {"equation": "C₆H₆N* + H₂ → aniline + H*", "doubts": ["Some of these results are doubtful; see the notes after them."], "top_eV": {"r²SCAN+rVV10": 1.12, "rev-vdW-DF2": 1.14, "optB88-vdW": 1.23, "spread": "0.11 eV (10%)"}, "note": "In r²SCAN+rVV10 its top is crossed far faster than this, and the rate is set by the escape of what leaves.", "reaction_energy_with_the_by_product_adsorbed_eV": {"r²SCAN+rVV10": -0.27, "rev-vdW-DF2": -0.11, "optB88-vdW": -0.04, "spread": "0.23 eV (85%)"}, "reaction_energy_with_the_by_product_in_the_gas_eV": {"r²SCAN+rVV10": 2.42, "rev-vdW-DF2": 2.2, "optB88-vdW": 2.02, "spread": "0.40 eV (17%)"}, "the_same_with_the_product_settled_to_a_lower_form_which_the_rates_do_not_use_eV": {"r²SCAN+rVV10": 2.03, "rev-vdW-DF2": 1.83, "optB88-vdW": 1.66, "spread": "0.37 eV (18%)"}, "vibrations": "calculated", "notes_on_the_results": {"doubts": ["A stretch of its way has no located saddle, and a higher one may lie there.", "One of its bonds parts where no saddle was located, so its saddle is that of another stage.", "The layer is crowded, in that its weakest molecule gains 0.5 eV less than a lone one in r²SCAN+rVV10. Any one molecule's loss can relieve that, so a fast loss may only thin the layer."]}}}, "fluorinated Si₃N₄": {"form": "a layer of C₆H₆N and H from aniline, held by N–Si bonds, in which each molecule has opened one of the face's own bonds (aniline → C₆H₆N* + H*)", "molecules_in_the_cell": 4, "molecules_per_nm2": 3.4, "height_Å": 5.1, "bonds_to_the_face": {"N–Si": {"for_each_molecule": 1.2, "mean_Å": 1.73}}, "hydrogen_bonds": {"the face's N–H to its N": {"for_each_molecule": 0.2, "mean_Å": 2.06}}, "share_of_the_face_hidden_from_above": 0.86, "widest_opening_from_above_Å": 1.9, "widest_opening_with_one_missing_Å": 3.8, "face's_protons_left_in_the_cell": {"N–H": 9}, "energy_of_adding_the_first_eV": {"r²SCAN+rVV10": -1.58, "rev-vdW-DF2": -1.33, "optB88-vdW": -1.51, "HSE06-D3(BJ)": -1.66, "ωB97M-V": -1.62, "spread": "0.33 eV (21%)"}, "notes_on_the_results": {"doubts": ["By r²SCAN+rVV10 this form wouldn't be taken up in 100 s at 100 Pa and then stay for a second, between 100 and 300 °C, so the layer may not form."]}}}, "precursor_on_a_full_layer": {"Mo(110)": {"cell": "1.54 nm², with 140 atoms in the slab and its layer, 2×2 k-points and a cutoff of 510 eV", "doubts": ["Some of these results are doubtful; see the notes after them."], "whole_molecule": {"held_by": "the charge that it has traded with the surface, with hydrogen bonding of its Cl to an inhibitor's H", "shortest_distances_Å": {"its Cl to an inhibitor's H": 2.27}, "height_of_its_Mo_above_the_undisturbed_layer's_highest_heavy_atom_Å": 3.3, "bader_charge_of_the_bound_molecule_e": -0.88, "binding_energy_eV": {"r²SCAN+rVV10": -2.32, "rev-vdW-DF2": -1.84, "optB88-vdW": -2.09, "spread": "0.48 eV (21%)"}, "vibrations": "estimated", "desorption": {"log10_prefactor_per_second_at_400_C": 16.8, "log10_rate_constant_per_second": {"r²SCAN+rVV10": [-4.1, 0.6, 3.5], "rev-vdW-DF2": [0.5, 4.1, 6.4], "optB88-vdW": [-2.0, 2.3, 4.9], "spread": [4.6, 3.5, 2.9]}}}, "fastest_reaction_by_r²SCAN+rVV10_at_400_C": {"equation": "[C₆H₅N]H* + MoCl₅ → [C₆H₅N]MoCl₄* + HCl, where the inhibitor's group is in square brackets", "sort": "an attack at the inhibitor's own N–H", "lengths_at_its_top_Å": {"N–H, parting": 1.53, "H–Cl, forming": 1.43, "Mo–N, forming": 1.88}, "barrier_eV": {"r²SCAN+rVV10": 1.76, "rev-vdW-DF2": 1.5, "optB88-vdW": 1.49, "spread": "0.27 eV (15%)"}, "reaction_energy_with_the_by_product_in_the_gas_eV": {"r²SCAN+rVV10": -0.73, "rev-vdW-DF2": -0.54, "optB88-vdW": -0.74, "spread": "0.20 eV (27%)"}, "desorption_barrier_of_the_by_product_eV": {"r²SCAN+rVV10": 0.6, "rev-vdW-DF2": 0.57, "optB88-vdW": 0.63, "spread": "0.06 eV (10%)"}, "vibrations": "estimated", "log10_prefactor_per_second_at_400_C": 12.0}, "note_on_the_rates": "They take the molecule to wait as the bound ion, whose coverage isn't known. An empty site's rate, which is an upper limit, has a log10 of 2.3 at 400 °C in r²SCAN+rVV10.", "log10_rate_of_the_fastest_reaction_per_site_per_second": {"rev-vdW-DF2": [-2.4, 0.5, 0.4], "optB88-vdW": [-2.3, 0.9, 2.0]}, "notes_on_the_results": {"doubts": ["The bound precursor is partly or wholly an ion, with no bond to the face or the layer. Such ions repel, so this binding holds only for about one to a cell, and doesn't show that they would fill the sites. No hybrid checked that transfer of charge, which semilocal functionals tend to overstate."]}}, "fluorinated Si₃N₄": "It wasn't calculated, since this layer isn't shown to stay at any of these temperatures, by any of the methods."}, "precursor_on_a_layer_with_one_molecule_missing": {"Mo(110)": {"cell": "1.54 nm², with 127 atoms in the slab and its layer, 2×2 k-points and a cutoff of 510 eV", "not_searched": ["No further reaction was searched, since in the learned potential the precursor reacts freely with the face itself."], "whole_molecule": {"held_by": "bonding of its Mo to the face's Mo and bonding of its Cl to the face's Mo", "shortest_distances_Å": {"its Cl to the face's Mo": 2.48, "its Mo to the face's Mo": 2.53}, "height_of_its_Mo_above_the_undisturbed_layer's_highest_heavy_atom_Å": -0.2, "bader_charge_of_the_bound_molecule_e": -2.05, "binding_energy_eV": {"r²SCAN+rVV10": -6.45, "rev-vdW-DF2": -5.9, "optB88-vdW": -5.85, "spread": "0.60 eV (9%)"}, "vibrations": "estimated", "desorption": {"log10_prefactor_per_second_at_400_C": 18.1, "log10_rate_constant_per_second": {"r²SCAN+rVV10": [-42.8, -29.2, -20.6], "rev-vdW-DF2": [-37.5, -25.1, -17.2], "optB88-vdW": [-37.0, -24.7, -16.9], "spread": [5.8, 4.5, 3.7]}}}, "fastest_reaction_by_r²SCAN+rVV10_at_400_C": {"equation": "MoCl₅ → MoCl₄* + Cl*", "doubts": ["Some of these results are doubtful; see the notes after them."], "sort": "scission of its Mo–Cl bond", "reaction_energy_eV": {"r²SCAN+rVV10": -6.49, "rev-vdW-DF2": -5.87, "optB88-vdW": -5.77, "spread": "0.72 eV (11%)"}, "vibrations": "from the clean face and estimated", "notes_on_the_results": {"doubts": ["No barrier was found on the path to its product, so its rate is an upper limit.", "That nothing hinders its way from the gas is the learned potential's finding alone."]}}, "log10_rate_of_the_fastest_reaction_per_site_per_second": {"r²SCAN+rVV10": [4.1, 4.1, 4.0], "rev-vdW-DF2": [4.1, 4.1, 4.0], "optB88-vdW": [4.1, 4.1, 4.0], "spread": [0.0, 0.0, 0.0]}}, "fluorinated Si₃N₄": "It wasn't calculated, since this layer isn't shown to stay at any of these temperatures, by any of the methods."}, "comparison": {"about": "These are calculated steps on ideal slabs, and no forecast of whether or where a film grows, even where the methods agree. A rule that we built on such steps called 22 of 50 published cases of selective deposition rightly (44%), where always saying “no selectivity” gets 25. What follows comes from the same states as the rates above. The precursor's uptake is how often an empty site gains it for at least a second. Where the bound molecule stays that long, every collision is assumed to count, less any that a calculated saddle before that state turns back. Otherwise it's the collisions times the chance of its likeliest reaction that leaves its central atom there. It has a range where a product can fall back or carry that atom off, or where the whole molecule, if it ignored its neighbours, would fill most sites but leaves within a second, as the further step that uses that state up takes a second or no time. Where r²SCAN+rVV10 has a by-product leave within that second, its calculated exit is the further step, and gives no range. By our own criterion the inhibitor stays where a lone molecule takes the layer's form within 100 s at 100 Pa, and then can't return to the gas within a second. A form that loses an H to a metal, or an acidic one to a bare metallic nitride's N or a metal's adsorbed O (whose hop to the metal is assumed), stays instead unless it's over 0.2 eV uphill in free energy, with that H adsorbed or gone as H₂ at 0.1 Pa, and always where we lack the H's energy. The layer is then taken to be complete, unless heat removes one of its molecules, or takes one over the top of a scission on a metal (other than a β hydrogen's), within a second, which may only thin it, and the precursor then has no rate. Nor has it where a form that wouldn't last crosses such a top, or loses one of two fragments other than H, sooner than it returns to the gas. Otherwise, where no form stays the surface is taken to be clean, though a few molecules may still break there, and where only another form does, whose layer wasn't calculated, the precursor has no rate. A layer is full by our own cut-off on what a further molecule gains, and a missing molecule's site is as it was before the inhibitor came. Further bonds, cross-links and reactions of a molecule's leftover ligands are left out, and only a few sorts of loss were searched. A form that has given off a by-product is assumed not to return, though on a hydroxylated oxide it might, by taking a neighbouring OH's proton.", "the_inhibitor's_fate": {"Mo(110)": {"note": "These leave out its decomposition, which has no calculated rate.", "r²SCAN+rVV10": ["stays unless it decomposes", "stays unless it decomposes", "stays unless it decomposes"], "rev-vdW-DF2": ["stays unless it decomposes", "stays unless it decomposes", "stays unless it decomposes"], "optB88-vdW": ["stays unless it decomposes", "stays unless it decomposes", "stays unless it decomposes"]}, "fluorinated Si₃N₄": {"r²SCAN+rVV10": ["reacts too slowly to stay", "reacts too slowly to stay", "doesn't stay"], "rev-vdW-DF2": ["reacts too slowly to stay", "doesn't stay", "doesn't stay"], "optB88-vdW": ["reacts too slowly to stay", "doesn't stay", "doesn't stay"], "HSE06-D3(BJ)": ["reacts too slowly to stay", "reacts too slowly to stay", "doesn't stay"], "ωB97M-V": ["reacts too slowly to stay", "reacts too slowly to stay", "doesn't stay"]}}, "log10_of_the_precursor's_uptake_on_Mo(110)_over_that_on_fluorinated Si₃N₄": {"without the inhibitor": {"r²SCAN+rVV10": ["0.5 to 3.7", "1.3 to 3.8", "1.8 to 3.9"], "rev-vdW-DF2": ["1.5 to 4.8", "2.2 to 4.7", "2.5 to 4.6"], "optB88-vdW": ["0.2 to 3.1", "0.8 to 3.4", "1.4 to 3.5"], "spread": [1.7, 1.4]}}, "at_400_C": {"the inhibitor": "By r²SCAN+rVV10, on Mo(110) the inhibitor stays unless it decomposes, and on fluorinated Si₃N₄ it reacts too slowly to stay. On Mo(110) no rate is given for the layer's loss by heat. The film's own surface is like Mo(110), so in this model further doses of the inhibitor would fare on the film as they do there.", "without the inhibitor": "By r²SCAN+rVV10, on Mo(110) the precursor binds by 6.8 eV and stays, and is assumed to be taken up at every collision, which is an upper limit, as any barrier on its way in is left out. On fluorinated Si₃N₄ the precursor is taken up by reacting (N–H* + MoCl₅ → N–MoCl₄* + HCl), at about 10^0 s⁻¹, or at about 10^3 s⁻¹ if the product of another path (MoCl₅ → MoCl₄* + Cl*, opening one of the face's Si–N bonds), which can fall back, is used up at once. Its calculated uptake is at least tenfold faster on Mo(110) by r²SCAN+rVV10 and rev-vdW-DF2, but left undecided between the two by optB88-vdW. It's over 1 s⁻¹ on both by r²SCAN+rVV10 and optB88-vdW."}}, "run_times": {"about": "Measured hours of all the calculations that this pair draws on, most of which other records share. A card is a GPU.", "programs": ["dft", "dft", "PET-MAD-S 1.6.0", "simple-dftd3 1.7"], "r²SCAN+rVV10": {"core_hours": 1089.06, "card_hours": 0.94}, "rev-vdW-DF2": {"core_hours": 107.26}, "optB88-vdW": {"core_hours": 107.68}, "HSE06-D3(BJ)": {"core_hours": 42.97, "card_hours": 0.01}, "ωB97M-V": {"core_hours": 54.28}, "searches, and other runs": {"core_hours": 376.18, "card_hours": 0.27}}}